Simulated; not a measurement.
{"formula": "TiNiZnIn", "space_group": "F-43m", "property": "Bader charges", "method": {"name": "r²SCAN, with Bader's analysis of the density", "program": "our DFT code", "known_error": "In our tests on over 100 crystals, our DFT code's and VASP's mean charges of an element differed by 0.01 e in the median, and by about 0.3 e at most, in perchlorates, where our DFT code's match a calculation with all the electrons."}, "notes": ["A Bader charge is not an oxidation state: in a salt it's usually smaller, and in an alloy it also counts how the atoms share the space.", "Our own script averages the atoms' charges, and gives any maximum of the density on a bond between two like atoms of a non-metal or metalloid to those atoms.", "Electrons between the atoms, as in an electride, count as an atom's unless the density has a maximum there."], "values": {"mean_charges_e": {"Ti": 1.25, "Ni": -0.87, "Zn": -0.37, "In": -0.01}, "mean_basin_volumes_Å3": {"Ti": 11.1, "Ni": 16.0, "Zn": 15.0, "In": 17.9}}, "structure": {"cell": {"a": 6.217}, "sites": [["Ti", "4a", 0, 0, 0], ["Ni", "4c", 0.25, 0.25, 0.25], ["Zn", "4d", 0.75, 0.75, 0.75], ["In", "4b", 0.5, 0.5, 0.5]], "relaxed_in": "r²SCAN", "starting_structure": "a calculated one from the Open Quantum Materials Database"}, "ground_state": {"method": "r²SCAN", "program": "our DFT code", "energy_above_hull_meV_per_atom": 100, "magnetic_order": "none"}, "run_times": {"this_property": ["Our DFT code, r²SCAN single point with Bader charges (4 atoms, 15×15×15 k-mesh): 20 s on 4 vCPUs (Intel Xeon)."]}}